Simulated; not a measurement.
{"material": "amorphous Al₀.₈La₀.₂O₁.₀₉N₀.₂₇ on 4H-SiC", "family": "amorphous insulators on GaN and silicon carbide", "design": {"channel": "4H-SiC", "host": "Al", "guest": "La", "share": 0.2, "nitrogen": 0.2}, "what": "one periodic stack of amorphous Al₀.₈La₀.₂O₁.₀₉N₀.₂₇ and 4H-SiC(0001), with two interfaces", "formula": "Al38La9C120H24N15O60Si120", "method": "Quenched from the melt with the learned potential PET-MAD, and partly relaxed in r²SCAN with the channel's inner planes held. The barriers use this stack's line-up, HSE06 edges for the channel, and dielectric-dependent PBE0 edges for the vibrating glass. The channel is two mirrored halves, whose backs are capped with hydrogen and face each other across a gap.", "check_against_measurements": {"summary": "Barriers for holes were compared with 18 photoemission values from three groups, mostly of simple oxides on GaN. A change of insulator within one group's values was 0.63 eV off, against 1.03 eV for predicting no change, but among the metal oxides alone it was hardly better than predicting no change. Barriers for electrons failed the same check (1.6 eV off, no better than no change), and oxynitrides, the interface's own dipole and the other properties are unchecked.", "properties": {"barrier for holes": {"bar": "missed, with an error in a change of 0.63 eV, where 0.5 was allowed and predicting no change gives 1.03", "least_change_taken_as_resolved": "0.65 eV"}}, "failed": {"barrier for electrons": "an error in a change of 1.63 eV, against a bar of 0.50 and 1.60 for predicting no change"}}, "known_limit": "Against 12 measured cases on GaN and SiC, ten of this method's conduction edges were within about 0.8 eV, as often high as low. MgO's was about 3 eV too low, and that of an oxide of Al and Ti 1.5 eV too high. So a change in the barrier for electrons between insulators was no better than predicting none.", "caveats": ["By our own rule, a cell is partly crystallised if its cations' strongest Bragg peak is over half a perfect crystal's. Glassy ones have 0.15 to 0.4 of it, and some lie between.", "The hybrid's gaps of these glasses can miss those of real films by about 2 eV either way. Silica's is 9.9 eV against a measured 8.9 (Afanas'ev and Stesmans, 2000), and MgO's barriers on GaN are 2.3 eV for holes and 0.1 for electrons, against a measured 1.2 and 2.8 (Supardan and colleagues, 2019)."], "against_photoemission": "This very pair wasn't compared. In the check's Al₂O₃ on 4H-SiC, the insulator's conduction edge over the channel's valence edge is 0.82 eV below one group's measured value, and the barrier for holes is 0.71 eV above one group's measured value. Nitrogen moves the valence edge, and this design may miss by another amount.", "quench_ps": 13.8, "partly_crystallised": false, "strongest_bragg_peak_of_the_cations": 0.244, "barriers_ev": {"electrons": 0.425, "holes": 1.732}, "r2scan_gap_at_one_k_point_ev": 1.813, "largest_force_left_ev_angstrom": 0.085, "structure_from_learned_potential": {"lattice_angstrom": [[9.228, 5.328, 0.0], [-9.228, 5.328, 0.0], [0.0, 0.0, 44.821]], "sites_fractional": [["Si", 0.0004, 0.5033, 0.6098], ["Si", 0.1628, 0.8323, 0.611], ["Si", 0.0005, 0.0047, 0.6127], ["Si", 0.1677, 0.3381, 0.6111], ["Si", 0.338, 0.6689, 0.6097], ["Si", 0.3312, 0.168, 0.6123], ["Si", 0.5, 0.5026, 0.6115], ["Si", 0.6728, 0.8339, 0.6119], ["Si", 0.4936, 0.9939, 0.6124], ["Si", 0.6581, 0.3296, 0.6134], ["Si", 0.8325, 0.6654, 0.6088], ["Si", 0.8343, 0.1735, 0.6106], ["C", 0.1678, 0.6678, 0.597], ["C", 0.3306, 0.0003, 0.5974], ["C", 0.1653, 0.1689, 0.598], ["C", 0.3336, 0.5008, 0.5966], ["C", 0.5053, 0.835, 0.5974], ["C", 0.4976, 0.3341, 0.5977], ["C", 0.6672, 0.6674, 0.5967], ["C", 0.8346, 0.0045, 0.5983], ["C", 0.6628, 0.1653, 0.5986], ["C", 0.83, 0.4962, 0.5975], ["C", 0.9976, 0.8361, 0.5973], ["C", 0.0011, 0.3374, 0.5968], ["Si", 0.1669, 0.6669, 0.5549], ["Si", 0.333, 0.0004, 0.5555], ["Si", 0.1665, 0.1668, 0.5556], ["Si", 0.3334, 0.4997, 0.5549], ["Si", 0.5014, 0.834, 0.5553], ["Si", 0.4995, 0.3331, 0.5556], ["Si", 0.6663, 0.6667, 0.5548], ["Si", 0.8334, 0.0006, 0.5555], ["Si", 0.6654, 0.1663, 0.5558], ["Si", 0.8321, 0.4985, 0.5551], ["Si", 0.9999, 0.8347, 0.5551], ["Si", 0.0004, 0.3342, 0.5548], ["C", 0.1667, 0.5, 0.5413], ["C", 0.3333, 0.8333, 0.5413], ["C", 0.1667, 1.0, 0.5413], ["C", 0.3333, 0.3333, 0.5413], ["C", 0.5, 0.6667, 0.5413], ["C", 0.5, 0.1667, 0.5413], ["C", 0.6667, 0.5, 0.5413], ["C", 0.8333, 0.8333, 0.5413], ["C", 0.6667, 1.0, 0.5413], ["C", 0.8333, 0.3333, 0.5413], ["C", 0.0, 0.6667, 0.5413], ["C", 0.0, 0.1667, 0.5413], ["Si", 0.1667, 0.5, 0.4991], ["Si", 0.3333, 0.8333, 0.4991], ["Si", 0.1667, 1.0, 0.4991], ["Si", 0.3333, 0.3333, 0.4991], ["Si", 0.5, 0.6667, 0.4991], ["Si", 0.5, 0.1667, 0.4991], ["Si", 0.6667, 0.5, 0.4991], ["Si", 0.8333, 0.8333, 0.4991], ["Si", 0.6667, 1.0, 0.4991], ["Si", 0.8333, 0.3333, 0.4991], ["Si", 0.0, 0.6667, 0.4991], ["Si", 0.0, 0.1667, 0.4991], ["C", 0.1667, 0.6667, 0.485], ["C", 0.3333, 0.0, 0.485], ["C", 0.1667, 0.1667, 0.485], ["C", 0.3333, 0.5, 0.485], ["C", 0.5, 0.8333, 0.485], ["C", 0.5, 0.3333, 0.485], ["C", 0.6667, 0.6667, 0.485], ["C", 0.8333, 0.0, 0.485], ["C", 0.6667, 0.1667, 0.485], ["C", 0.8333, 0.5, 0.485], ["C", 0.0, 0.8333, 0.485], ["C", 0.0, 0.3333, 0.485], ["Si", 0.1667, 0.6667, 0.4429], ["Si", 0.3333, 0.0, 0.4429], ["Si", 0.1667, 0.1667, 0.4429], ["Si", 0.3333, 0.5, 0.4429], ["Si", 0.5, 0.8333, 0.4429], ["Si", 0.5, 0.3333, 0.4429], ["Si", 0.6667, 0.6667, 0.4429], ["Si", 0.8333, 0.0, 0.4429], ["Si", 0.6667, 0.1667, 0.4429], ["Si", 0.8333, 0.5, 0.4429], ["Si", 0.0, 0.8333, 0.4429], ["Si", 0.0, 0.3333, 0.4429], ["C", 1.0, 0.5, 0.429], ["C", 0.1667, 0.8333, 0.429], ["C", 0.0, 0.0, 0.429], ["C", 0.1667, 0.3333, 0.429], ["C", 0.3333, 0.6667, 0.429], ["C", 0.3333, 0.1667, 0.429], ["C", 0.5, 0.5, 0.429], ["C", 0.6667, 0.8333, 0.429], ["C", 0.5, 1.0, 0.429], ["C", 0.6667, 0.3333, 0.429], ["C", 0.8333, 0.6667, 0.429], ["C", 0.8333, 0.1667, 0.429], ["Si", 1.0, 0.5, 0.3867], ["Si", 0.1667, 0.8333, 0.3867], ["Si", 0.0, 0.0, 0.3867], ["Si", 0.1667, 0.3333, 0.3867], ["Si", 0.3333, 0.6667, 0.3867], ["Si", 0.3333, 0.1667, 0.3867], ["Si", 0.5, 0.5, 0.3867], ["Si", 0.6667, 0.8333, 0.3867], ["Si", 0.5, 1.0, 0.3867], ["Si", 0.6667, 0.3333, 0.3867], ["Si", 0.8333, 0.6667, 0.3867], ["Si", 0.8333, 0.1667, 0.3867], ["C", 0.1667, 0.6667, 0.3726], ["C", 0.3333, 0.0, 0.3726], ["C", 0.1667, 0.1667, 0.3726], ["C", 0.3333, 0.5, 0.3726], ["C", 0.5, 0.8333, 0.3726], ["C", 0.5, 0.3333, 0.3726], ["C", 0.6667, 0.6667, 0.3726], ["C", 0.8333, 0.0, 0.3726], ["C", 0.6667, 0.1667, 0.3726], ["C", 0.8333, 0.5, 0.3726], ["C", 0.0, 0.8333, 0.3726], ["C", 0.0, 0.3333, 0.3726], ["H", 0.1667, 0.6667, 0.3488], ["H", 0.3333, 0.0, 0.3488], ["H", 0.1667, 0.1667, 0.3488], ["H", 0.3333, 0.5, 0.3488], ["H", 0.5, 0.8333, 0.3488], ["H", 0.5, 0.3333, 0.3488], ["H", 0.6667, 0.6667, 0.3488], ["H", 0.8333, 0.0, 0.3488], ["H", 0.6667, 0.1667, 0.3488], ["H", 0.8333, 0.5, 0.3488], ["H", 0.0, 0.8333, 0.3488], ["H", 0.0, 0.3333, 0.3488], ["Si", 0.9984, 0.5009, 0.0006], ["Si", 0.1672, 0.8392, 1.0], ["Si", 0.0001, 0.9981, 0.0006], ["Si", 0.1716, 0.3353, 0.9994], ["Si", 0.3323, 0.6667, 0.9993], ["Si", 0.3424, 0.1683, 0.9992], ["Si", 0.5006, 0.4986, 0.998], ["Si", 0.6682, 0.8311, 0.9997], ["Si", 0.4997, 0.001, 0.9996], ["Si", 0.6694, 0.3328, 0.0006], ["Si", 0.8305, 0.6676, 0.9985], ["Si", 0.84, 0.1647, 0.9984], ["C", 0.1662, 0.6679, 0.0136], ["C", 0.3357, 0.0013, 0.0148], ["C", 0.1696, 0.1664, 0.013], ["C", 0.335, 0.5017, 0.0132], ["C", 0.5004, 0.8331, 0.0127], ["C", 0.5041, 0.335, 0.014], ["C", 0.6645, 0.6648, 0.0139], ["C", 0.8343, 0.9983, 0.0141], ["C", 0.6709, 0.1658, 0.013], ["C", 0.8334, 0.5011, 0.0138], ["C", 0.9983, 0.8331, 0.0142], ["C", 0.0029, 0.3352, 0.0131], ["Si", 0.1666, 0.6669, 0.056], ["Si", 0.3338, 0.0005, 0.0562], ["Si", 0.1672, 0.1664, 0.0557], ["Si", 0.3337, 0.5004, 0.0557], ["Si", 0.4999, 0.8331, 0.0557], ["Si", 0.5007, 0.3338, 0.056], ["Si", 0.6661, 0.6661, 0.0558], ["Si", 0.8335, 0.9995, 0.0561], ["Si", 0.6675, 0.1664, 0.0557], ["Si", 0.8332, 0.5005, 0.0561], ["Si", 0.9994, 0.8334, 0.0561], ["Si", 0.0005, 0.3337, 0.0558], ["C", 0.1667, 0.5, 0.0701], ["C", 0.3333, 0.8333, 0.0701], ["C", 0.1667, 1.0, 0.0701], ["C", 0.3333, 0.3333, 0.0701], ["C", 0.5, 0.6667, 0.0701], ["C", 0.5, 0.1667, 0.0701], ["C", 0.6667, 0.5, 0.0701], ["C", 0.8333, 0.8333, 0.0701], ["C", 0.6667, 1.0, 0.0701], ["C", 0.8333, 0.3333, 0.0701], ["C", 0.0, 0.6667, 0.0701], ["C", 0.0, 0.1667, 0.0701], ["Si", 0.1667, 0.5, 0.1124], ["Si", 0.3333, 0.8333, 0.1124], ["Si", 0.1667, 1.0, 0.1124], ["Si", 0.3333, 0.3333, 0.1124], ["Si", 0.5, 0.6667, 0.1124], ["Si", 0.5, 0.1667, 0.1124], ["Si", 0.6667, 0.5, 0.1124], ["Si", 0.8333, 0.8333, 0.1124], ["Si", 0.6667, 1.0, 0.1124], ["Si", 0.8333, 0.3333, 0.1124], ["Si", 0.0, 0.6667, 0.1124], ["Si", 0.0, 0.1667, 0.1124], ["C", 0.1667, 0.6667, 0.1264], ["C", 0.3333, 0.0, 0.1264], ["C", 0.1667, 0.1667, 0.1264], ["C", 0.3333, 0.5, 0.1264], ["C", 0.5, 0.8333, 0.1264], ["C", 0.5, 0.3333, 0.1264], ["C", 0.6667, 0.6667, 0.1264], ["C", 0.8333, 0.0, 0.1264], ["C", 0.6667, 0.1667, 0.1264], ["C", 0.8333, 0.5, 0.1264], ["C", 0.0, 0.8333, 0.1264], ["C", 0.0, 0.3333, 0.1264], ["Si", 0.1667, 0.6667, 0.1685], ["Si", 0.3333, 0.0, 0.1685], ["Si", 0.1667, 0.1667, 0.1685], ["Si", 0.3333, 0.5, 0.1685], ["Si", 0.5, 0.8333, 0.1685], ["Si", 0.5, 0.3333, 0.1685], ["Si", 0.6667, 0.6667, 0.1685], ["Si", 0.8333, 0.0, 0.1685], ["Si", 0.6667, 0.1667, 0.1685], ["Si", 0.8333, 0.5, 0.1685], ["Si", 0.0, 0.8333, 0.1685], ["Si", 0.0, 0.3333, 0.1685], ["C", 1.0, 0.5, 0.1825], ["C", 0.1667, 0.8333, 0.1825], ["C", 0.0, 0.0, 0.1825], ["C", 0.1667, 0.3333, 0.1825], ["C", 0.3333, 0.6667, 0.1825], ["C", 0.3333, 0.1667, 0.1825], ["C", 0.5, 0.5, 0.1825], ["C", 0.6667, 0.8333, 0.1825], ["C", 0.5, 1.0, 0.1825], ["C", 0.6667, 0.3333, 0.1825], ["C", 0.8333, 0.6667, 0.1825], ["C", 0.8333, 0.1667, 0.1825], ["Si", 1.0, 0.5, 0.2247], ["Si", 0.1667, 0.8333, 0.2247], ["Si", 0.0, 0.0, 0.2247], ["Si", 0.1667, 0.3333, 0.2247], ["Si", 0.3333, 0.6667, 0.2247], ["Si", 0.3333, 0.1667, 0.2247], ["Si", 0.5, 0.5, 0.2247], ["Si", 0.6667, 0.8333, 0.2247], ["Si", 0.5, 1.0, 0.2247], ["Si", 0.6667, 0.3333, 0.2247], ["Si", 0.8333, 0.6667, 0.2247], ["Si", 0.8333, 0.1667, 0.2247], ["C", 0.1667, 0.6667, 0.2388], ["C", 0.3333, 0.0, 0.2388], ["C", 0.1667, 0.1667, 0.2388], ["C", 0.3333, 0.5, 0.2388], ["C", 0.5, 0.8333, 0.2388], ["C", 0.5, 0.3333, 0.2388], ["C", 0.6667, 0.6667, 0.2388], ["C", 0.8333, 0.0, 0.2388], ["C", 0.6667, 0.1667, 0.2388], ["C", 0.8333, 0.5, 0.2388], ["C", 0.0, 0.8333, 0.2388], ["C", 0.0, 0.3333, 0.2388], ["H", 0.1667, 0.6667, 0.2626], ["H", 0.3333, 0.0, 0.2626], ["H", 0.1667, 0.1667, 0.2626], ["H", 0.3333, 0.5, 0.2626], ["H", 0.5, 0.8333, 0.2626], ["H", 0.5, 0.3333, 0.2626], ["H", 0.6667, 0.6667, 0.2626], ["H", 0.8333, 0.0, 0.2626], ["H", 0.6667, 0.1667, 0.2626], ["H", 0.8333, 0.5, 0.2626], ["H", 0.0, 0.8333, 0.2626], ["H", 0.0, 0.3333, 0.2626], ["O", 0.8519, 0.2044, 0.6472], ["La", 0.9857, 0.5816, 0.8169], ["O", 0.0232, 0.451, 0.7788], ["Al", 0.0057, 0.3547, 0.6649], ["N", 0.7703, 0.9138, 0.9084], ["N", 0.1313, 0.7876, 0.8533], ["Al", 0.6807, 0.6418, 0.6681], ["Al", 0.823, 0.5068, 0.9459], ["N", 0.0134, 0.1996, 0.7587], ["Al", 0.5377, 0.8803, 0.7369], ["La", 0.118, 0.5946, 0.7318], ["N", 0.8211, 0.6645, 0.9607], ["Al", 0.8291, 0.8256, 0.9419], ["Al", 0.3105, 0.809, 0.7868], ["N", 0.1673, 0.8449, 0.9622], ["La", 0.7829, 0.2405, 0.7622], ["O", 0.4446, 0.8328, 0.8695], ["Al", 0.0285, 0.1787, 0.9435], ["Al", 0.0454, 0.8924, 0.8396], ["Al", 0.793, 0.2638, 0.8473], ["N", 0.3233, 0.1637, 0.6512], ["O", 0.2709, 0.0454, 0.7508], ["O", 0.3638, 0.7783, 0.7528], ["Al", 0.1995, 0.0122, 0.944], ["O", 0.6357, 0.1072, 0.9159], ["Al", 0.7402, 0.8028, 0.7769], ["O", 0.2503, 0.9782, 0.9059], ["N", 0.5837, 0.6814, 0.8112], ["O", 0.9633, 0.6429, 0.7031], ["La", 0.5149, 0.849, 0.9256], ["O", 0.6689, 0.9047, 0.7614], ["Al", 0.4031, 0.4241, 0.8715], ["O", 0.5029, 0.0115, 0.963], ["Al", 0.9864, 0.1743, 0.7187], ["O", 0.7213, 0.2014, 0.8101], ["O", 0.2781, 0.6054, 0.6955], ["O", 0.0591, 0.2292, 0.8162], ["O", 0.703, 0.8262, 0.6485], ["O", 0.1763, 0.3269, 0.9625], ["O", 0.8036, 0.7698, 0.6954], ["O", 0.1326, 0.7701, 0.7774], ["O", 0.5597, 0.0622, 0.7373], ["O", 0.4823, 0.4824, 0.9622], ["O", 0.6831, 0.3347, 0.963], ["O", 0.4039, 0.9482, 0.8139], ["Al", 0.6489, 0.3946, 0.8891], ["Al", 0.6805, 0.4934, 0.7733], ["Al", 0.9848, 0.0598, 0.7883], ["O", 0.3474, 0.3709, 0.6925], ["La", 0.6359, 0.9294, 0.831], ["O", 0.3182, 0.4945, 0.8488], ["Al", 0.5403, 0.1774, 0.9409], ["O", 0.9976, 0.5072, 0.6483], ["Al", 0.3839, 0.792, 0.6774], ["O", 0.5429, 0.8583, 0.6986], ["N", 0.5049, 0.513, 0.6496], ["O", 0.8264, 0.9439, 0.8069], ["O", 0.9658, 0.4159, 0.8499], ["O", 0.9573, 0.8086, 0.9093], ["O", 0.7436, 0.5309, 0.8104], ["O", 0.177, 0.1587, 0.9229], ["Al", 0.3941, 0.0474, 0.7254], ["Al", 0.2235, 0.1141, 0.8881], ["O", 0.943, 0.8944, 0.7636], ["O", 0.7002, 0.6448, 0.7533], ["Al", 0.8887, 0.8862, 0.8837], ["O", 0.8307, 0.0533, 0.699], ["N", 0.328, 0.2384, 0.8563], ["O", 0.8702, 0.1614, 0.963], ["O", 0.3545, 0.6672, 0.646], ["Al", 0.3122, 0.816, 0.8454], ["O", 0.6503, 0.5003, 0.6951], ["Al", 0.3839, 0.5749, 0.8135], ["O", 0.9942, 0.5185, 0.9624], ["Al", 0.1179, 0.9268, 0.7723], ["N", 0.165, 0.3483, 0.6503], ["N", 0.3605, 0.1701, 0.9612], ["O", 0.637, 0.3178, 0.6499], ["La", 0.1315, 0.4574, 0.8897], ["N", 0.1496, 0.822, 0.6488], ["O", 0.7839, 0.1136, 0.8638], ["Al", 0.1519, 0.1634, 0.8369], ["N", 0.1329, 0.0242, 0.8073], ["O", 0.0015, 0.0211, 0.6502], ["O", 0.3115, 0.9044, 0.6989], ["O", 0.8532, 0.7677, 0.8495], ["O", 0.9984, 0.9955, 0.9616], ["Al", 0.5017, 0.3454, 0.6749], ["O", 0.3151, 0.6714, 0.9621], ["Al", 0.3363, 0.508, 0.6691], ["Al", 0.7933, 0.104, 0.9033], ["La", 0.4769, 0.2027, 0.8201], ["O", 0.2953, 0.4522, 0.7827], ["O", 0.8343, 0.6548, 0.646], ["O", 0.4675, 0.2053, 0.7036], ["La", 0.3259, 0.2972, 0.742], ["O", 0.3383, 0.4326, 0.9068], ["O", 0.8114, 0.4735, 0.908], ["Al", 0.792, 0.6155, 0.7203], ["O", 0.287, 0.6804, 0.815], ["O", 0.5018, 0.2931, 0.9139], ["O", 0.8034, 0.4759, 0.7488], ["O", 0.9854, 0.3377, 0.7041], ["N", 0.4675, 0.9717, 0.6502], ["Al", 0.3655, 0.3342, 0.9387], ["O", 0.6522, 0.2929, 0.8583], ["O", 0.596, 0.5105, 0.8671], ["N", 0.0535, 0.028, 0.866], ["O", 0.6788, 0.8307, 0.9631], ["O", 0.976, 0.2381, 0.9106], ["O", 0.1169, 0.1377, 0.705], ["Al", 0.6854, 0.6246, 0.8355], ["Al", 0.1067, 0.3486, 0.7861], ["Al", 0.1105, 0.7984, 0.8956], ["O", 0.5186, 0.3277, 0.7741], ["Al", 0.9926, 0.6693, 0.6648], ["O", 0.1556, 0.6732, 0.9114], ["Al", 0.1592, 0.6814, 0.9507], ["Al", 0.8477, 0.9302, 0.6763], ["La", 0.655, 0.1248, 0.6828], ["Al", 0.1917, 0.2035, 0.67], ["Al", 0.3057, 0.9858, 0.6634]]}, "structure_after_r2scan": {"lattice_angstrom": [[9.228, 5.328, 0.0], [-9.228, 5.328, 0.0], [0.0, 0.0, 44.821]], "sites_fractional": [["Si", 0.9994, 0.5021, 0.61], ["Si", 0.1614, 0.8307, 0.6114], ["Si", 0.9989, 0.0033, 0.6127], ["Si", 0.1665, 0.3369, 0.6113], ["Si", 0.337, 0.6677, 0.61], ["Si", 0.3305, 0.1668, 0.6124], ["Si", 0.4994, 0.5016, 0.6117], ["Si", 0.6718, 0.8329, 0.612], ["Si", 0.4925, 0.9924, 0.6127], ["Si", 0.6579, 0.329, 0.6135], ["Si", 0.8315, 0.6644, 0.6091], ["Si", 0.8334, 0.1723, 0.6108], ["C", 0.1672, 0.6668, 0.5972], ["C", 0.3299, 0.9992, 0.5977], ["C", 0.1646, 0.1678, 0.5981], ["C", 0.3328, 0.5, 0.5968], ["C", 0.5042, 0.8336, 0.5976], ["C", 0.4971, 0.3332, 0.5978], ["C", 0.6666, 0.6665, 0.5968], ["C", 0.8336, 0.0036, 0.5984], ["C", 0.6622, 0.1644, 0.5989], ["C", 0.8297, 0.4959, 0.5976], ["C", 0.9966, 0.835, 0.5975], ["C", 0.0002, 0.3364, 0.597], ["Si", 0.1669, 0.6666, 0.5551], ["Si", 0.3327, 0.0, 0.5556], ["Si", 0.1663, 0.1667, 0.5556], ["Si", 0.3332, 0.4995, 0.555], ["Si", 0.5014, 0.8337, 0.5554], ["Si", 0.4994, 0.333, 0.5557], ["Si", 0.6663, 0.6665, 0.555], ["Si", 0.8332, 0.0004, 0.5556], ["Si", 0.6652, 0.166, 0.5559], ["Si", 0.832, 0.4983, 0.5552], ["Si", 0.9996, 0.8344, 0.5553], ["Si", 0.0003, 0.3341, 0.5549], ["C", 0.1667, 0.5, 0.5413], ["C", 0.3333, 0.8333, 0.5413], ["C", 0.1667, 1.0, 0.5413], ["C", 0.3333, 0.3333, 0.5413], ["C", 0.5, 0.6667, 0.5413], ["C", 0.5, 0.1667, 0.5413], ["C", 0.6667, 0.5, 0.5413], ["C", 0.8333, 0.8333, 0.5413], ["C", 0.6667, 1.0, 0.5413], ["C", 0.8333, 0.3333, 0.5413], ["C", 0.0, 0.6667, 0.5413], ["C", 0.0, 0.1667, 0.5413], ["Si", 0.1667, 0.5, 0.4991], ["Si", 0.3333, 0.8333, 0.4991], ["Si", 0.1667, 1.0, 0.4991], ["Si", 0.3333, 0.3333, 0.4991], ["Si", 0.5, 0.6667, 0.4991], ["Si", 0.5, 0.1667, 0.4991], ["Si", 0.6667, 0.5, 0.4991], ["Si", 0.8333, 0.8333, 0.4991], ["Si", 0.6667, 1.0, 0.4991], ["Si", 0.8333, 0.3333, 0.4991], ["Si", 0.0, 0.6667, 0.4991], ["Si", 0.0, 0.1667, 0.4991], ["C", 0.1667, 0.6667, 0.485], ["C", 0.3333, 0.0, 0.485], ["C", 0.1667, 0.1667, 0.485], ["C", 0.3333, 0.5, 0.485], ["C", 0.5, 0.8333, 0.485], ["C", 0.5, 0.3333, 0.485], ["C", 0.6667, 0.6667, 0.485], ["C", 0.8333, 0.0, 0.485], ["C", 0.6667, 0.1667, 0.485], ["C", 0.8333, 0.5, 0.485], ["C", 0.0, 0.8333, 0.485], ["C", 0.0, 0.3333, 0.485], ["Si", 0.1667, 0.6667, 0.4429], ["Si", 0.3333, 0.0, 0.4429], ["Si", 0.1667, 0.1667, 0.4429], ["Si", 0.3333, 0.5, 0.4429], ["Si", 0.5, 0.8333, 0.4429], ["Si", 0.5, 0.3333, 0.4429], ["Si", 0.6667, 0.6667, 0.4429], ["Si", 0.8333, 0.0, 0.4429], ["Si", 0.6667, 0.1667, 0.4429], ["Si", 0.8333, 0.5, 0.4429], ["Si", 0.0, 0.8333, 0.4429], ["Si", 0.0, 0.3333, 0.4429], ["C", 1.0, 0.5, 0.429], ["C", 0.1667, 0.8333, 0.429], ["C", 0.0, 0.0, 0.429], ["C", 0.1667, 0.3333, 0.429], ["C", 0.3333, 0.6667, 0.429], ["C", 0.3333, 0.1667, 0.429], ["C", 0.5, 0.5, 0.429], ["C", 0.6667, 0.8333, 0.429], ["C", 0.5, 1.0, 0.429], ["C", 0.6667, 0.3333, 0.429], ["C", 0.8333, 0.6667, 0.429], ["C", 0.8333, 0.1667, 0.429], ["Si", 1.0, 0.5, 0.3867], ["Si", 0.1667, 0.8333, 0.3867], ["Si", 0.0, 0.0, 0.3867], ["Si", 0.1667, 0.3333, 0.3867], ["Si", 0.3333, 0.6667, 0.3867], ["Si", 0.3333, 0.1667, 0.3867], ["Si", 0.5, 0.5, 0.3867], ["Si", 0.6667, 0.8333, 0.3867], ["Si", 0.5, 1.0, 0.3867], ["Si", 0.6667, 0.3333, 0.3867], ["Si", 0.8333, 0.6667, 0.3867], ["Si", 0.8333, 0.1667, 0.3867], ["C", 0.1667, 0.6667, 0.3726], ["C", 0.3333, 0.0, 0.3726], ["C", 0.1667, 0.1667, 0.3726], ["C", 0.3333, 0.5, 0.3726], ["C", 0.5, 0.8333, 0.3726], ["C", 0.5, 0.3333, 0.3726], ["C", 0.6667, 0.6667, 0.3726], ["C", 0.8333, 0.0, 0.3726], ["C", 0.6667, 0.1667, 0.3726], ["C", 0.8333, 0.5, 0.3726], ["C", 0.0, 0.8333, 0.3726], ["C", 0.0, 0.3333, 0.3726], ["H", 0.1667, 0.6667, 0.3488], ["H", 0.3333, 0.0, 0.3488], ["H", 0.1667, 0.1667, 0.3488], ["H", 0.3333, 0.5, 0.3488], ["H", 0.5, 0.8333, 0.3488], ["H", 0.5, 0.3333, 0.3488], ["H", 0.6667, 0.6667, 0.3488], ["H", 0.8333, 0.0, 0.3488], ["H", 0.6667, 0.1667, 0.3488], ["H", 0.8333, 0.5, 0.3488], ["H", 0.0, 0.8333, 0.3488], ["H", 0.0, 0.3333, 0.3488], ["Si", 0.9982, 0.5001, 0.0009], ["Si", 0.1672, 0.8388, 0.0002], ["Si", 0.9997, 0.9977, 0.0009], ["Si", 0.171, 0.3343, 0.9996], ["Si", 0.3324, 0.6663, 0.9997], ["Si", 0.342, 0.1678, 0.9996], ["Si", 0.4999, 0.4977, 0.9984], ["Si", 0.668, 0.8307, 0.0], ["Si", 0.5, 0.0008, 0.0], ["Si", 0.6693, 0.3325, 0.001], ["Si", 0.8301, 0.6671, 0.9989], ["Si", 0.8398, 0.1642, 0.9987], ["C", 0.1662, 0.6674, 0.0137], ["C", 0.3357, 0.0007, 0.015], ["C", 0.1693, 0.166, 0.0132], ["C", 0.3347, 0.5011, 0.0133], ["C", 0.5005, 0.8329, 0.0128], ["C", 0.504, 0.3347, 0.0142], ["C", 0.6642, 0.6643, 0.014], ["C", 0.8339, 0.9979, 0.0144], ["C", 0.671, 0.1657, 0.0132], ["C", 0.8334, 0.5006, 0.014], ["C", 0.9984, 0.8328, 0.0144], ["C", 0.0028, 0.3349, 0.0132], ["Si", 0.1665, 0.6668, 0.056], ["Si", 0.3337, 0.0003, 0.0563], ["Si", 0.1672, 0.1661, 0.0558], ["Si", 0.3336, 0.5003, 0.0557], ["Si", 0.4999, 0.833, 0.0557], ["Si", 0.5007, 0.3337, 0.056], ["Si", 0.6659, 0.6658, 0.0558], ["Si", 0.8333, 0.9993, 0.0562], ["Si", 0.6676, 0.1663, 0.0558], ["Si", 0.833, 0.5003, 0.0562], ["Si", 0.9993, 0.8333, 0.0561], ["Si", 0.0005, 0.3336, 0.0558], ["C", 0.1667, 0.5, 0.0701], ["C", 0.3333, 0.8333, 0.0701], ["C", 0.1667, 1.0, 0.0701], ["C", 0.3333, 0.3333, 0.0701], ["C", 0.5, 0.6667, 0.0701], ["C", 0.5, 0.1667, 0.0701], ["C", 0.6667, 0.5, 0.0701], ["C", 0.8333, 0.8333, 0.0701], ["C", 0.6667, 1.0, 0.0701], ["C", 0.8333, 0.3333, 0.0701], ["C", 0.0, 0.6667, 0.0701], ["C", 0.0, 0.1667, 0.0701], ["Si", 0.1667, 0.5, 0.1124], ["Si", 0.3333, 0.8333, 0.1124], ["Si", 0.1667, 1.0, 0.1124], ["Si", 0.3333, 0.3333, 0.1124], ["Si", 0.5, 0.6667, 0.1124], ["Si", 0.5, 0.1667, 0.1124], ["Si", 0.6667, 0.5, 0.1124], ["Si", 0.8333, 0.8333, 0.1124], ["Si", 0.6667, 1.0, 0.1124], ["Si", 0.8333, 0.3333, 0.1124], ["Si", 0.0, 0.6667, 0.1124], ["Si", 0.0, 0.1667, 0.1124], ["C", 0.1667, 0.6667, 0.1264], ["C", 0.3333, 0.0, 0.1264], ["C", 0.1667, 0.1667, 0.1264], ["C", 0.3333, 0.5, 0.1264], ["C", 0.5, 0.8333, 0.1264], ["C", 0.5, 0.3333, 0.1264], ["C", 0.6667, 0.6667, 0.1264], ["C", 0.8333, 0.0, 0.1264], ["C", 0.6667, 0.1667, 0.1264], ["C", 0.8333, 0.5, 0.1264], ["C", 0.0, 0.8333, 0.1264], ["C", 0.0, 0.3333, 0.1264], ["Si", 0.1667, 0.6667, 0.1685], ["Si", 0.3333, 0.0, 0.1685], ["Si", 0.1667, 0.1667, 0.1685], ["Si", 0.3333, 0.5, 0.1685], ["Si", 0.5, 0.8333, 0.1685], ["Si", 0.5, 0.3333, 0.1685], ["Si", 0.6667, 0.6667, 0.1685], ["Si", 0.8333, 0.0, 0.1685], ["Si", 0.6667, 0.1667, 0.1685], ["Si", 0.8333, 0.5, 0.1685], ["Si", 0.0, 0.8333, 0.1685], ["Si", 0.0, 0.3333, 0.1685], ["C", 1.0, 0.5, 0.1825], ["C", 0.1667, 0.8333, 0.1825], ["C", 0.0, 0.0, 0.1825], ["C", 0.1667, 0.3333, 0.1825], ["C", 0.3333, 0.6667, 0.1825], ["C", 0.3333, 0.1667, 0.1825], ["C", 0.5, 0.5, 0.1825], ["C", 0.6667, 0.8333, 0.1825], ["C", 0.5, 1.0, 0.1825], ["C", 0.6667, 0.3333, 0.1825], ["C", 0.8333, 0.6667, 0.1825], ["C", 0.8333, 0.1667, 0.1825], ["Si", 1.0, 0.5, 0.2247], ["Si", 0.1667, 0.8333, 0.2247], ["Si", 0.0, 0.0, 0.2247], ["Si", 0.1667, 0.3333, 0.2247], ["Si", 0.3333, 0.6667, 0.2247], ["Si", 0.3333, 0.1667, 0.2247], ["Si", 0.5, 0.5, 0.2247], ["Si", 0.6667, 0.8333, 0.2247], ["Si", 0.5, 1.0, 0.2247], ["Si", 0.6667, 0.3333, 0.2247], ["Si", 0.8333, 0.6667, 0.2247], ["Si", 0.8333, 0.1667, 0.2247], ["C", 0.1667, 0.6667, 0.2388], ["C", 0.3333, 0.0, 0.2388], ["C", 0.1667, 0.1667, 0.2388], ["C", 0.3333, 0.5, 0.2388], ["C", 0.5, 0.8333, 0.2388], ["C", 0.5, 0.3333, 0.2388], ["C", 0.6667, 0.6667, 0.2388], ["C", 0.8333, 0.0, 0.2388], ["C", 0.6667, 0.1667, 0.2388], ["C", 0.8333, 0.5, 0.2388], ["C", 0.0, 0.8333, 0.2388], ["C", 0.0, 0.3333, 0.2388], ["H", 0.1667, 0.6667, 0.2626], ["H", 0.3333, 0.0, 0.2626], ["H", 0.1667, 0.1667, 0.2626], ["H", 0.3333, 0.5, 0.2626], ["H", 0.5, 0.8333, 0.2626], ["H", 0.5, 0.3333, 0.2626], ["H", 0.6667, 0.6667, 0.2626], ["H", 0.8333, 0.0, 0.2626], ["H", 0.6667, 0.1667, 0.2626], ["H", 0.8333, 0.5, 0.2626], ["H", 0.0, 0.8333, 0.2626], ["H", 0.0, 0.3333, 0.2626], ["O", 0.851, 0.2023, 0.6475], ["La", 0.9857, 0.5802, 0.8172], ["O", 0.0259, 0.4516, 0.7788], ["Al", 0.0046, 0.3528, 0.6651], ["N", 0.7735, 0.915, 0.9089], ["N", 0.1322, 0.7864, 0.8536], ["Al", 0.6789, 0.6397, 0.6684], ["Al", 0.8226, 0.5067, 0.9462], ["N", 0.0167, 0.1995, 0.7587], ["Al", 0.5389, 0.8794, 0.7371], ["La", 0.1185, 0.5951, 0.7319], ["N", 0.8215, 0.664, 0.9611], ["Al", 0.8305, 0.8246, 0.9422], ["Al", 0.3118, 0.8087, 0.7872], ["N", 0.1678, 0.8442, 0.9624], ["La", 0.784, 0.2381, 0.7622], ["O", 0.4455, 0.8302, 0.87], ["Al", 0.0279, 0.1768, 0.9437], ["Al", 0.0469, 0.8925, 0.8395], ["Al", 0.7924, 0.2625, 0.8473], ["N", 0.3227, 0.1622, 0.6515], ["O", 0.2733, 0.0461, 0.7511], ["O", 0.3655, 0.7771, 0.7534], ["Al", 0.2005, 0.0108, 0.944], ["O", 0.6377, 0.1082, 0.9164], ["Al", 0.7406, 0.8031, 0.7773], ["O", 0.2514, 0.9764, 0.906], ["N", 0.5856, 0.6808, 0.8114], ["O", 0.9619, 0.6409, 0.7033], ["La", 0.5167, 0.8503, 0.9264], ["O", 0.6696, 0.9065, 0.7622], ["Al", 0.4046, 0.4238, 0.8716], ["O", 0.5037, 0.0119, 0.9634], ["Al", 0.9861, 0.1714, 0.7187], ["O", 0.7226, 0.2019, 0.8102], ["O", 0.2798, 0.6028, 0.6962], ["O", 0.0615, 0.2292, 0.8161], ["O", 0.7016, 0.8251, 0.6488], ["O", 0.1762, 0.324, 0.9628], ["O", 0.8019, 0.768, 0.6957], ["O", 0.1339, 0.7702, 0.778], ["O", 0.56, 0.0611, 0.7374], ["O", 0.4817, 0.4799, 0.9627], ["O", 0.6834, 0.3345, 0.9633], ["O", 0.4045, 0.9478, 0.8145], ["Al", 0.6484, 0.393, 0.8893], ["Al", 0.6804, 0.4922, 0.7734], ["Al", 0.9865, 0.0594, 0.7884], ["O", 0.3462, 0.3684, 0.6928], ["La", 0.6362, 0.928, 0.8309], ["O", 0.32, 0.4936, 0.8488], ["Al", 0.5407, 0.178, 0.9414], ["O", 0.9967, 0.5054, 0.6487], ["Al", 0.3841, 0.7899, 0.6775], ["O", 0.5421, 0.8561, 0.6989], ["N", 0.5035, 0.51, 0.65], ["O", 0.8286, 0.9433, 0.8073], ["O", 0.9648, 0.415, 0.8504], ["O", 0.9593, 0.8095, 0.9096], ["O", 0.7436, 0.5281, 0.8107], ["O", 0.1767, 0.1559, 0.9231], ["Al", 0.3938, 0.0456, 0.7254], ["Al", 0.2246, 0.1126, 0.8883], ["O", 0.945, 0.8953, 0.764], ["O", 0.7032, 0.6455, 0.7538], ["Al", 0.8906, 0.8861, 0.8838], ["O", 0.8286, 0.0503, 0.6997], ["N", 0.3296, 0.2379, 0.8569], ["O", 0.8713, 0.1605, 0.9634], ["O", 0.3532, 0.6646, 0.6464], ["Al", 0.3131, 0.8141, 0.8459], ["O", 0.6477, 0.4985, 0.6956], ["Al", 0.3853, 0.5739, 0.8134], ["O", 0.9941, 0.5185, 0.9628], ["Al", 0.1196, 0.927, 0.7723], ["N", 0.1641, 0.3462, 0.6506], ["N", 0.3609, 0.1693, 0.9615], ["O", 0.6363, 0.3167, 0.6501], ["La", 0.1337, 0.4552, 0.8897], ["N", 0.1483, 0.8202, 0.6492], ["O", 0.7816, 0.1118, 0.864], ["Al", 0.1538, 0.163, 0.8369], ["N", 0.1357, 0.0247, 0.8075], ["O", 0.0004, 0.0204, 0.6504], ["O", 0.3104, 0.9014, 0.6993], ["O", 0.8545, 0.766, 0.8498], ["O", 0.9978, 0.9942, 0.962], ["Al", 0.4998, 0.3427, 0.6746], ["O", 0.3157, 0.6716, 0.9624], ["Al", 0.3352, 0.505, 0.6693], ["Al", 0.7936, 0.103, 0.9033], ["La", 0.477, 0.2032, 0.8204], ["O", 0.2973, 0.451, 0.7827], ["O", 0.8322, 0.6523, 0.6464], ["O", 0.4679, 0.2021, 0.7032], ["La", 0.3259, 0.2967, 0.7419], ["O", 0.3395, 0.4316, 0.907], ["O", 0.8102, 0.4748, 0.9083], ["Al", 0.7907, 0.6137, 0.7204], ["O", 0.2894, 0.6802, 0.8154], ["O", 0.5026, 0.2919, 0.9143], ["O", 0.8011, 0.4722, 0.7488], ["O", 0.9841, 0.3353, 0.7044], ["N", 0.4652, 0.9688, 0.6506], ["Al", 0.3651, 0.3326, 0.9391], ["O", 0.652, 0.2913, 0.8587], ["O", 0.5974, 0.5107, 0.8676], ["N", 0.0553, 0.0279, 0.8661], ["O", 0.6783, 0.8294, 0.9634], ["O", 0.9763, 0.2374, 0.9108], ["O", 0.1149, 0.1336, 0.7048], ["Al", 0.6869, 0.6235, 0.8356], ["Al", 0.1085, 0.3483, 0.786], ["Al", 0.1107, 0.7963, 0.8957], ["O", 0.5158, 0.3293, 0.7748], ["Al", 0.9909, 0.6672, 0.665], ["O", 0.1571, 0.6716, 0.9117], ["Al", 0.1592, 0.6801, 0.951], ["Al", 0.8457, 0.9282, 0.6765], ["La", 0.653, 0.1225, 0.6827], ["Al", 0.1868, 0.1977, 0.6696], ["Al", 0.3043, 0.9837, 0.6636]]}, "definitions": "The barrier for holes is the channel's valence edge less the insulator's, and that for electrons is the insulator's conduction edge less the channel's. By our own rule, the glass's valence edge passes over one filled level for every 20 anions, which in oxides usually puts it 0.2 to 0.7 eV under the highest, and with nitrogen can put it further. Its conduction edge passes over up to as many empty levels that are spread over fewer than ten atoms.", "run_times": ["r²SCAN and HSE06 on the channel's crystal (8 atoms): 8 s on 16 vCPUs (Intel Xeon).", "melt, quench and vibrations of the glass with PET-MAD, 6 runs (118 atoms): 2,097 to 2,229 s each on 4 vCPUs (AMD EPYC).", "r²SCAN relaxation of the glass in the DFT code, 6 runs (118 atoms): 132 to 334 s each on 16 vCPUs (Intel Xeon).", "levels of the glass in the DFT code, once with HSE06 and twice with dielectric-dependent PBE0, 6 runs (118 atoms): 230 to 458 s each on 16 vCPUs (AMD EPYC, Intel Xeon).", "melt and quench of the insulator on the channel with PET-MAD, 10 runs (290 atoms): 1,246 to 1,820 s each on 16 vCPUs (AMD EPYC).", "r²SCAN relaxation of the stack in the DFT code, 10 runs (386 atoms): 142 to 426 s each on 16 vCPUs (AMD EPYC, Intel Xeon)."]}